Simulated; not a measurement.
{"formula": "SrSb2O6", "space_group": "P-31m", "property": "Mössbauer parameters", "of": {"nucleus": "121Sb"}, "method": {"name": "r²SCAN", "program": "dft", "known_error": "In our tests its isomer shifts missed 16 measured ones by 0.5 mm/s on average, and its quadrupole couplings missed 83 measured ones of various elements, three of them Sb's, by 10% in the median."}, "notes": ["The parameters are for atoms at rest. The coupling is eQVzz, for a tabulated quadrupole moment Q of −543 mb (Stone, IAEA, INDC(NDS)-0833, 2021).", "The isomer shift is against InSb, from the density at the nucleus by a straight line that is fitted to measured shifts. In our tests that line put InSb itself at +0.47 mm/s, and not at zero. How well it ranks similar crystals hasn't been tested.", "Spin–orbit coupling is left out, which can move the gradients at and beside Sb. In our tests it moved some heavy elements' by next to nothing, and Bi's in Bi₂Se₃ by over half.", "The remaining notes are on the crystal's structure and ground state.", "The gap in r²SCAN is typically 20 to 30% too narrow, by our tests."], "structure": {"cell": {"a": 5.291, "c": 5.397}, "sites": [["Sr", "1a", 0, 0, 0], ["Sb", "2d", "1/3", "2/3", 0.5], ["O", "6k", 0.3771, 0, 0.295]], "relaxed_in": "r²SCAN", "starting_structure": "a measured one from the Crystallography Open Database"}, "values": {"sites": {"Sb": {"isomer_shift_mm_per_s": 7.99, "quadrupole_coupling_mm_per_s": -1.75, "Vzz_1e21_V_per_m2": 4.0, "asymmetry": 0, "Vzz_axis": "along c"}}}, "ground_state": {"method": "r²SCAN", "program": "dft", "energy_above_hull_meV_per_atom": 0, "magnetic_order": "none"}, "notes_on_the_results": {"notes": ["By Löwdin's projections, Sb's valence shell holds 0.98 s and 1.76 p electrons, of which the p orbital along the axis of Vzz holds 0.57 electrons, and the two across it 0.59 each on average. These counts move charge from anions to cations, so they compare only between sites with like neighbours, and to about 0.03 electron. So small an imbalance says little about the gradient. In a few test crystals an s electron was worth about −19 mm/s of shift, and a p electron +1."]}, "run_times": {"this_property": ["r²SCAN single point with electric field gradients (9 atoms, 7×7×7 k-mesh): 7 s on 4 vCPUs (AMD EPYC).", "r²SCAN single point (9 atoms, 7×7×7 k-mesh): 10 s on 4 vCPUs (AMD EPYC).", "Together these used 68 vCPU-seconds."]}}